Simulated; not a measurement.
{"formula": "BaSr2IrO6", "space_group": "P2_1/c", "property": "Mössbauer parameters", "of": {"nucleus": "193Ir"}, "method": {"name": "r²SCAN", "program": "dft", "known_error": "These runs use the DFT code's usual PAW data, as the ground state did."}, "notes": ["The hyperfine field rests on the calculated magnetic order, leaves out its orbital and dipolar parts, which can be as large, and isn't given as a value. It has hardly been tested at this nucleus, and may be several times off.", "Spin–orbit coupling is left out, which can move the gradients at and beside Ir. In our tests it moved some heavy elements' by next to nothing, and Bi's in Bi₂Se₃ by over half.", "The gradients are those of the magnetic state, whose order, uneven filling of the orbitals or slight distortion can give a site a gradient or an asymmetry that the structure's symmetry forbids.", "The gradient at Ir depends on how its open d shell is filled, which spin–orbit coupling, left out here, can change. In our tests on four salts of Fe with nearly degenerate d orbitals, the splittings were mostly 1.6 to 3 times too large.", "Where the asymmetry is near 1, the signs and Vzz's axis say little.", "The remaining notes are on the crystal's structure and ground state.", "With spin–orbit coupling a gap in r²SCAN is usually too narrow, so it needn't be nearer the real one than the gap without.", "The magnetic orders were compared without spin–orbit coupling, which is strong on Ir, and can change which is lowest.", "r²SCAN can choose the wrong magnetic order, or give one to a crystal that really has none."], "caution": "The crystal's structure or ground state is in some doubt; see the notes after the results.", "structure": {"cell": {"a": 5.839, "b": 6.31, "c": 10.243, "beta": 123.99}, "sites": [["Ba", "2a", 0, 0, 0], ["Sr", "4e", 0.2205, 0.0475, 0.7345], ["Ir", "2d", 0.5, 0, 0.5], ["O", "4e", 0.1901, 0.1605, 0.4661], ["O", "4e", 0.2609, 0.7487, 0.9114], ["O", "4e", 0.4075, 0.0814, 0.2931]], "relaxed_in": "r²SCAN", "starting_structure": "a calculated one from the Alexandria database"}, "values": {"sites": {"Ir": {"isomer_shift_mm_per_s": 0.89, "quadrupole_splitting_mm_per_s": 0.73, "Vzz_1e21_V_per_m2": 4.23, "asymmetry": 0.87, "Vzz_axis": "towards a neighbouring O", "contact_hyperfine_field_T": null}}}, "ground_state": {"method": "r²SCAN", "program": "dft", "energy_above_hull_meV_per_atom": 89, "magnetic_order": "antiferromagnetic"}, "notes_on_the_results": {"notes": ["The parameters are for atoms at rest. Velocities are for the γ ray of 73 keV. The splitting has the sign of eQVzz, for the ground level's tabulated quadrupole moment Q of +751 mb (Stone, IAEA, INDC(NDS)-0833, 2021).", "At Ir the calculation gives a contact hyperfine field of size 91.4 T.", "By Löwdin's projections in the DFT code, Ir's d orbitals hold 6.51 electrons, and dxy + dx²−y² − (dxz + dyz)/2 − dz² is −0.01, with z along the axis of Vzz. These counts move charge from anions to cations, so they compare only between sites with like neighbours, and to about 0.03 electron. A positive imbalance makes Vzz more positive, but uneven p orbitals, which aren't counted, often outweigh it.", "The isomer shift is against Ir metal, from the density at the nucleus by a straight line that is fitted to the measured shifts of 7 sites. So few sites make the known error itself unsure, and five of them are complex ions, which we calculated in salts of our own choice.", "The remaining notes are on the crystal's structure and ground state.", "The ground state's band edges weren't searched for again with spin–orbit coupling, so its gap with that may be too wide.", "Without a U, the gap in r²SCAN of a compound with moments on an open d shell can be several times too narrow."]}, "run_times": {"this_property": ["r²SCAN single point with electric field gradients (40 atoms, 72 k-points, spin-polarised): 78 s on 16 vCPUs (Intel Xeon).", "r²SCAN single point (40 atoms, 72 k-points, spin-polarised): 84 s on 16 vCPUs (AMD EPYC).", "Together these used 43 vCPU-minutes."]}}